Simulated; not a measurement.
{"reaction": "SiMe(NMe2)3 + H2O → Si(NMe2)3(OH) + CH4", "what": "Exchange of Me in tris(dimethylamino)(methyl)silane with H2O, in the gas", "ligands": {"Me": "methyl", "NMe2": "dimethylamido", "OH": "hydroxo"}, "about": "Each species is calculated as one uncharged molecule in vacuum, in its lowest form found, whatever its form in a real solid, liquid or vapour. Molecules are chosen to fill series, and some have never been made.", "series": ["Exchange of X in Si(NMe2)3X with H2O, in the gas", "Exchange of Me in SiMeZ3 with H2O, in the gas", "Exchange of Me in SiMe(NMe2)3 with a co-reactant, in the gas"], "method": {"program": "The DFT code, in Gaussian basis sets, with all electrons and scalar relativity (X2C).", "structures": "Shapes, conformers and spins were searched with the learned potential OrbMol-v2. The lowest few of each spin were then relaxed in PBE0-D3(BJ), which also gave the harmonic vibrations. That used x2c-TZVPPall on C and H, and the energies' basis on other atoms.", "energies": "Single points on those structures, each with a search for lower electronic states, in x2c-TZVPPall (quadruple zeta from K on) with added diffuse functions, and with no counterpoise correction. Open shells are unrestricted, and so is a singlet where that lowers it. Each species has the spin that is lowest in ωB97M-V, which is the main method. ωB97M(2) is a double hybrid.", "CCSD(T)": "On restricted Hartree–Fock orbitals, in x2c-TZVPPall, plus MP2's change on going to x2c-QZVPPall with added diffuse functions. Hf to Hg instead have cc-pwCVTZ-PP and cc-pwCVQZ-PP, with core potentials. The valence is correlated, with any shells just under it, and the rest is frozen. It isn't extrapolated to a complete basis.", "thermal_terms": "An ideal gas at 1 bar, of rigid rotors with PBE0-D3(BJ)'s unscaled harmonic vibrations. The entropy of modes under about 100 cm⁻¹ is damped by Grimme's formula. Only one conformer counts, so entropies and free energies of floppy molecules are rough. All the methods share these terms, and the spin–orbit shift.", "charges_and_bond_orders": "Intrinsic charges and spin populations come from the DFT code's own form of intrinsic atomic orbitals, and bond orders are Wiberg–Mayer indices in similar orbitals.", "spin_orbit_coupling": "Only degenerate radicals' first-order lowering is counted, from their PBE0 orbitals, or for a free atom from the DFT code's built-in PBE atom."}, "check_against_measurements": "On 30 measured exchange enthalpies (nearly all the mean, per ligand, of replacing all of a centre's halides, methyls or hydrides with HF or water), ωB97M-V is off by a mean of 5 kJ/mol (11%), and passes the marks that were set beforehand. Its changes between like molecules are 19% off, and 58 of the 58 clear ones have the right sign. The other methods' mean errors are PBE0-D3(BJ) 15% on 32, r²SCAN-D4 10% on 32, ωB97M(2) 9.7%, CCSD(T) 7.6%. Cases that the two ωB97M functionals were probably fitted to don't count for those.", "check_of_the_search": "Of 139 random reactions that were searched again, with 2.5 times the effort and other random starts, 0 of 263 species and 2 of 32 saddles came out over 4 kJ/mol lower. The largest fall in a barrier was 41 kJ/mol (13%). The reaction enthalpies moved by a mean of 0.1 kJ/mol (0.04%). That leaves out 1 whose repeat hadn't ended.", "products_less_reactants": {"enthalpy_at_298_K_kJ_per_mol": {"ωB97M-V": -115.1, "PBE0-D3(BJ)": -108.9, "r²SCAN-D4": -119.9, "ωB97M(2)": -115.9, "CCSD(T)": -116.7}, "agreement": "The 5 values agree on its sign. They span 11 kJ/mol, or 10% of ωB97M-V's.", "its_parts_kJ_per_mol": {"ωB97M-V electronic energy": -117.0, "spin–orbit shift": 0.0, "PBE0-D3(BJ) zero-point energy": 3.5, "heating to 298 K": -1.6}, "PBE0-D3(BJ)_entropy_at_298_K_J_per_mol_K": -6, "ωB97M-V_Gibbs_energy_at_1_bar_kJ_per_mol": {"298 K": -113, "500 K": -112, "700 K": -111}, "D3(BJ)_dispersion's_part_of_PBE0's_value_kJ_per_mol": 5.8}, "barrier": {"path": "One step, in the reactant's spin, in which one molecule of the co-reactant binds to the centre, and passes a hydrogen to the leaving ligand's donor atom. No other mechanism was searched, and one may be faster. Any complex of the two reactants isn't calculated here. Where a Lewis acid meets a base such as NH3 or H2O, the barrier from their complex can be higher by 100 kJ/mol or more.", "search": "It's the lowest found in 40 tries with the learned potential OrbMol-v2, refined in PBE0-D3(BJ). Only the potential's own saddle, which lies close by, was followed downhill to both sides.", "check_against_measurements": "This kind of step is unchecked, as the check had no such case. A check on 9 measured activation energies (of β-hydride elimination from alkyls of B, Al and Ga, and of the decay of SiH4, Si2H6 and GeH4) missed its marks, as only 5 gave a saddle in PBE0. With ωB97M-V added for such saddles, 9 of the same cases give one, and ωB97M-V is off by a mean of 10 kJ/mol (6.3%), and most on Si2H6, whose saddle lies under its products. Its changes between like molecules are 83% off, and too few are clear for a verdict.", "from_the_separate_reactants_to_the_saddle_without_tunnelling": {"enthalpy_at_298_K_kJ_per_mol": {"ωB97M-V": 195.1, "PBE0-D3(BJ)": 189.7, "r²SCAN-D4": 179.0, "ωB97M(2)": 201.3, "CCSD(T)": 202.7}, "agreement": "The 5 values agree on its sign. They span 24 kJ/mol, or 12% of ωB97M-V's.", "its_parts_kJ_per_mol": {"ωB97M-V electronic energy": 202.0, "spin–orbit shift": 0.0, "PBE0-D3(BJ) zero-point energy": 1.6, "heating to 298 K": -8.5}, "PBE0-D3(BJ)_entropy_at_298_K_J_per_mol_K": -178, "ωB97M-V_Gibbs_energy_at_1_bar_kJ_per_mol": {"298 K": 248, "500 K": 283, "700 K": 316}, "D3(BJ)_dispersion's_part_of_PBE0's_value_kJ_per_mol": -13.2}, "saddle_in_PBE0-D3(BJ)": {"imaginary_wavenumber_cm⁻¹": 1201, "breaking": [{"bond": "O–H", "length_Å": 1.171, "order": 0.42}, {"bond": "Si–C", "length_Å": 2.244, "order": 0.38}], "forming": [{"bond": "C–H", "length_Å": 1.401, "order": 0.36}, {"bond": "Si–O", "length_Å": 1.93, "order": 0.4}], "moving_hydrogen's_intrinsic_charge_e": 0.33, "centre's_intrinsic_charge_e": 1.48, "atoms_Å": "Si 0.000 0.000 0.000; C -2.070 0.505 -0.701; H -3.110 0.242 -0.451; H -1.938 0.226 -1.747; H -1.994 1.586 -0.598; C 0.864 -2.723 -0.098; N 1.046 -1.320 -0.393; C 2.369 -1.122 -0.948; H 1.065 -3.323 -0.995; H 1.565 -3.063 0.677; H -0.145 -2.936 0.236; H 2.490 -1.660 -1.898; H 3.130 -1.514 -0.260; H 2.570 -0.069 -1.121; C 0.585 0.741 -2.625; N 0.562 1.118 -1.236; C 0.406 2.539 -1.089; H -0.298 1.113 -3.168; H 1.468 1.150 -3.135; H 0.610 -0.344 -2.733; H 1.273 3.073 -1.499; H -0.482 2.922 -1.618; H 0.313 2.815 -0.040; C -0.667 1.587 2.242; N 0.317 0.865 1.480; C 1.662 1.313 1.746; H -0.652 2.669 2.036; H -0.497 1.467 3.320; H -1.677 1.237 2.023; H 1.819 2.374 1.497; H 1.902 1.189 2.809; H 2.381 0.727 1.174; O -1.194 -1.197 0.930; H -1.818 -0.407 0.331; H -1.081 -1.045 1.873"}}, "rates": {"method": "Transition-state theory for this one path, with no tunnelling or recrossing, for a free precursor molecule in 100 Pa of the co-reactant. It's capped where the step or its reverse would outrun the collisions of hard spheres 5 Å across. Where the two bind by over about 90 kJ/mol, most of the precursor can be held as their complex, and reacts more slowly than this. It's the forward rate alone, in the high-pressure limit, so a small molecule at a reactor's pressure can be far slower, and a surface far faster. The rates aren't checked against measurements, and an error of 10 kJ/mol changes one 8-fold at 300 °C. The methods share their entropies, whose error can be tenfold too, and isn't in the spread.", "200 °C": {"log10_of_the_rate_per_s": {"ωB97M-V": -20.7, "PBE0-D3(BJ)": -20.1, "r²SCAN-D4": -18.9, "ωB97M(2)": -21.4, "CCSD(T)": -21.5}, "spread_across_methods_in_powers_of_ten": 2.6, "in_ωB97M-V": {"set_by": "the saddle", "ΔH_kJ_per_mol": 195, "log10_of_the_prefactor_of_exp(−ΔH/RT)_per_s": 0.8}}, "300 °C": {"log10_of_the_rate_per_s": {"ωB97M-V": -16.8, "PBE0-D3(BJ)": -16.3, "r²SCAN-D4": -15.3, "ωB97M(2)": -17.4, "CCSD(T)": -17.5}, "spread_across_methods_in_powers_of_ten": 2.2, "in_ωB97M-V": {"set_by": "the saddle", "ΔH_kJ_per_mol": 195, "log10_of_the_prefactor_of_exp(−ΔH/RT)_per_s": 1.0}}, "400 °C": {"log10_of_the_rate_per_s": {"ωB97M-V": -14.0, "PBE0-D3(BJ)": -13.6, "r²SCAN-D4": -12.8, "ωB97M(2)": -14.5, "CCSD(T)": -14.6}, "spread_across_methods_in_powers_of_ten": 1.8, "in_ωB97M-V": {"set_by": "the saddle", "ΔH_kJ_per_mol": 196, "log10_of_the_prefactor_of_exp(−ΔH/RT)_per_s": 1.2}}}, "species": [{"species": "SiMe(NMe2)3", "name": "tris(dimethylamino)(methyl)silane", "formula": "C7H21N3Si", "spin": "singlet", "starts_relaxed": {"by the learned potential": 32, "by DFT, until clearly higher": 2}, "in_PBE0-D3(BJ)": {"bonds_to_the_centre": [{"ligand": "Me", "count": 1, "distances_Å": {"Si–C": 1.869}, "bond_order": 0.84, "relaxed_force_constant_N_per_m": 281, "ligand's_intrinsic_charge_e": -0.31}, {"ligand": "NMe2", "count": 3, "distances_Å": {"Si–N": 1.723}, "bond_order": 0.82, "relaxed_force_constant_N_per_m": 407, "ligand's_intrinsic_charge_e": -0.37}], "angles_degrees": {"C–Si–N": [109], "N–Si–N": [110]}, "centre's_charge_e": {"intrinsic": 1.43, "Bader": 3.09}, "dipole_moment_D": 0.22, "highest_filled_level_eV": -5.94, "orbital_gap_eV": 5.69, "zero_point_energy_kJ_per_mol": 749.2, "entropy_at_298_K_J_per_mol_K": 527, "strongest_harmonic_infrared_bands_[cm⁻¹,km/mol]": [[1021, 374], [1245, 217], [1329, 227], [2968, 517], [3012, 340]], "atoms_Å": "Si 0.000 0.000 0.000; C -1.646 -0.765 -0.445; H -1.889 -1.595 0.221; H -1.639 -1.151 -1.466; H -2.454 -0.035 -0.373; C 1.135 -2.482 0.464; N 1.240 -1.187 -0.154; C 2.567 -0.882 -0.616; H 1.418 -3.280 -0.235; H 1.787 -2.576 1.346; H 0.113 -2.674 0.792; H 2.907 -1.620 -1.354; H 3.305 -0.880 0.202; H 2.588 0.100 -1.088; C 0.233 1.178 -2.494; N 0.323 1.316 -1.065; C 0.996 2.517 -0.650; H -0.315 2.018 -2.941; H 1.224 1.145 -2.972; H -0.290 0.260 -2.764; H 2.033 2.564 -1.017; H 0.480 3.409 -1.027; H 1.024 2.579 0.438; C -1.119 1.420 2.097; N -0.058 0.571 1.625; C 1.069 0.518 2.518; H -0.792 2.462 2.226; H -1.501 1.077 3.067; H -1.954 1.424 1.395; H 1.527 1.507 2.671; H 0.772 0.143 3.506; H 1.835 -0.148 2.122"}}, {"species": "H2O", "name": "water", "formula": "H2O", "smiles": "O", "spin": "singlet"}, {"species": "Si(NMe2)3(OH)", "name": "tris(dimethylamino)(hydroxy)silane", "formula": "C6H19N3OSi", "spin": "singlet", "starts_relaxed": {"by the learned potential": 32, "by DFT, until clearly higher": 2}, "in_PBE0-D3(BJ)": {"bonds_to_the_centre": [{"ligand": "NMe2", "count": 3, "distances_Å": {"Si–N": 1.712}, "bond_order": 0.82, "relaxed_force_constant_N_per_m": 428, "ligand's_intrinsic_charge_e": -0.37}, {"ligand": "OH", "count": 1, "distances_Å": {"Si–O": 1.655}, "bond_order": 0.75, "relaxed_force_constant_N_per_m": 435, "ligand's_intrinsic_charge_e": -0.47}], "angles_degrees": {"N–Si–N": [106, 112, 114], "N–Si–O": [103, 109, 114]}, "centre's_charge_e": {"intrinsic": 1.57, "Bader": 3.18}, "dipole_moment_D": 1.22, "highest_filled_level_eV": -5.99, "orbital_gap_eV": 5.7, "zero_point_energy_kJ_per_mol": 692.0, "entropy_at_298_K_J_per_mol_K": 524, "strongest_harmonic_infrared_bands_[cm⁻¹,km/mol]": [[853, 273], [1028, 422], [2972, 330], [2981, 272], [3015, 303]], "atoms_Å": "Si 0.000 0.000 0.000; C -0.014 -1.964 1.916; N -0.373 -0.615 1.554; C -0.716 0.203 2.687; H -0.842 -2.465 2.434; H 0.228 -2.546 1.027; H 0.856 -1.990 2.588; H -0.939 1.221 2.368; H 0.101 0.248 3.422; H -1.597 -0.193 3.209; C -0.575 2.556 -0.917; N -1.005 1.373 -0.218; C -2.427 1.328 0.008; H -1.030 2.639 -1.914; H 0.508 2.550 -1.041; H -0.846 3.462 -0.358; H -2.698 0.423 0.553; H -2.996 1.345 -0.933; H -2.762 2.188 0.603; C 2.335 0.350 -1.479; N 1.649 0.388 -0.214; C 2.390 1.050 0.827; H 1.742 -0.191 -2.214; H 3.302 -0.160 -1.382; H 2.538 1.359 -1.871; H 3.368 0.575 0.976; H 1.850 1.001 1.774; H 2.573 2.111 0.600; O -0.245 -1.196 -1.117; H -1.152 -1.335 -1.383"}}, {"species": "CH4", "name": "methane", "formula": "CH4", "smiles": "C", "spin": "singlet"}], "run_times": ["search over shapes, conformers and spins, with the learned potential OrbMol-v2, 4 runs (3 to 32 atoms): 13 to 121 s each on 4 vCPUs (AMD EPYC).", "PBE0-D3(BJ) relaxations and vibrations, in the DFT code, 2 runs (30 to 32 atoms): 81 to 95 s each on 16 vCPUs (AMD EPYC).", "single points in four functionals, with PBE0's charges and bond orders, in the DFT code, 3 runs (30 to 35 atoms): 73 to 100 s each on 16 vCPUs (AMD EPYC).", "PBE0-D3(BJ) relaxations and vibrations, in the DFT code, 2 runs (3 to 5 atoms): 7 s each on 4 vCPUs (AMD EPYC).", "single points in four functionals, with PBE0's charges and bond orders, in the DFT code, 2 runs (3 to 5 atoms): 13 to 14 s each on 4 vCPUs (AMD EPYC).", "CCSD(T) in a triple-zeta basis, and MP2 in a quadruple-zeta one, in the DFT code, 3 runs (30 to 35 atoms): 38 to 74 s each on one H200.", "CCSD(T) in a triple-zeta basis, and MP2 in a quadruple-zeta one, in the DFT code, 2 runs (3 to 5 atoms): 3 to 5 s each on 4 vCPUs (AMD EPYC).", "search for the saddle point, with the learned potential OrbMol-v2 (35 atoms): 1,517 s on 4 vCPUs (AMD EPYC).", "PBE0-D3(BJ) saddle search and vibrations, in the DFT code (35 atoms): 104 s on 16 vCPUs (AMD EPYC)."]}